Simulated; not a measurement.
{"formula": "RbKTcBr6", "space_group": "P-31c", "property": "altermagnetism and spin splitting", "method": {"name": "r²SCAN+rVV10", "program": "dft", "known_error": "Its classing of a given order agreed with a second analysis for all 137 antiferromagnets in our tests, so it is as sure as the calculated order and structure."}, "notes": ["These values belong to the calculated collinear order, which may well not be the real one, and another order would have others.", "The remaining notes are on the crystal's structure and ground state.", "Without a U, the gap in r²SCAN+rVV10 of a compound with moments on an open d shell can be several times too narrow.", "r²SCAN+rVV10 can choose the wrong magnetic order, or give one to a crystal that really has none."], "values": {"is_altermagnet": false, "largest_spin_moment_within_a_sphere_μB": 2.2}, "structure": {"cell": {"a": 7.872, "c": 12.147}, "sites": [["Rb", "2b", 0, 0, 0], ["K", "2c", "1/3", "2/3", 0.25], ["Tc", "2d", "2/3", "1/3", 0.25], ["Br", "12i", 0.0702, 0.4087, 0.6293]], "relaxed_in": "r²SCAN+rVV10", "starting_structure": "a calculated one from the Alexandria database"}, "ground_state": {"method": "r²SCAN+rVV10", "program": "dft", "energy_above_hull_meV_per_atom": 99, "magnetic_order": "antiferromagnetic"}, "notes_on_the_results": {"notes": ["In the calculated order, spins are opposed in 2/3 of the Tc–Tc pairs at 7.59 Å and in 2/3 at 7.87 Å. The real crystal's pattern can be another.", "It isn't an altermagnet, since a translation takes one spin's atoms to the other's, which makes the two spins' bands the same at every k-point. None of the orders that were searched is one.", "The remaining notes are on the crystal's structure and ground state.", "The spins lie 7.6 Å or more apart and hardly couple, so they would be paramagnetic at all but the lowest temperatures."]}}